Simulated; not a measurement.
{"formula": "NdZn5", "space_group": "P6/mmm", "property": "Bader charges", "method": {"name": "r²SCAN, with Bader's analysis of the density", "program": "our DFT code", "known_error": "In our tests on ten compounds of lanthanides with 4f in the core, our DFT code's charge on the lanthanide was 0.03 to 0.08 e higher than VASP's, and no other element's differed by more."}, "notes": ["Sites are numbered by element in the order of the structure's list, and are given only where an element's atoms differ by 0.05 e or more.", "A Bader charge is not an oxidation state: in a salt it's usually smaller, and in an alloy it also counts how the atoms share the space.", "Our own script averages the atoms' charges, and gives any maximum of the density on a bond between two like atoms of a non-metal or metalloid to those atoms.", "Electrons between the atoms, as in an electride, count as an atom's unless the density has a maximum there.", "The remaining notes are on the crystal's structure and ground state.", "Nd is calculated as trivalent, with its 4f electrons held in the core, so their moment and levels are left out. Its PAW file is pslibrary's, regenerated with an added f projector that was set by agreement with VASP."], "caution": "The crystal's structure or ground state is in some doubt; see the notes after the results.", "values": {"mean_charges_e": {"Nd": 1.43, "Zn": -0.29}, "charges_of_unlike_sites_e": {"Zn1": -0.24, "Zn2": -0.32}, "mean_basin_volumes_Å3": {"Nd": 20.9, "Zn": 16.5}}, "structure": {"cell": {"a": 5.352, "c": 4.166}, "sites": [["Nd", "1a", 0, 0, 0], ["Zn", "2c", "1/3", "2/3", 0], ["Zn", "3g", 0.5, 0, 0.5]], "relaxed_in": "r²SCAN", "starting_structure": "a measured one from the Crystallography Open Database"}, "ground_state": {"method": "r²SCAN", "program": "our DFT code", "energy_above_hull_meV_per_atom": 0, "magnetic_order_without_4f_moments": "none"}, "notes_on_the_results": {"notes": ["The remaining notes are on the crystal's structure and ground state.", "Learned potentials relaxed some other structures of this formula and put them higher, and DFT didn't calculate them, so one may still be lower."]}, "run_times": {"this_property": ["Our DFT code, r²SCAN single point with Bader charges (6 atoms, 972 k-points): 13 s on 4 vCPUs (AMD EPYC)."]}}